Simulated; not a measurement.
{"formula": "Ca7SiN6", "space_group": "Pbcn", "property": "spin–orbit splittings at the band edges", "method": {"name": "r²SCAN with spin–orbit coupling", "program": "dft", "known_error": "In our tests on 11 semiconductors with no atom heavier than tellurium, r²SCAN's split-off energies were typically 5% under the measured ones (in Carrier and Wei, arXiv:cond-mat/0403409), while its gaps are usually too narrow, and its spin splittings have had only one test against measurement (Sakano et al., arXiv:1205.3005)."}, "notes": ["The bands, and so the gap, were made self-consistent with spin–orbit coupling, with no atom moved.", "The crystal has an inversion, which with time reversal keeps every level twofold, so no band's spins are split.", "The remaining notes are on the crystal's structure and ground state.", "The gap in r²SCAN is typically 20 to 30% too narrow, by our tests."], "values": {"r²SCAN_gap_without_the_coupling_eV": 2.35, "r²SCAN_gap_with_the_coupling_eV": 2.35, "valence_top_at": "Γ", "conduction_bottom_at": "Γ", "valence_spin_splitting_meV": 0, "valence_spin_splitting_coefficient_α_eV_Å": 0, "conduction_spin_splitting_meV": 0, "conduction_spin_splitting_coefficient_α_eV_Å": 0}, "structure": {"cell": {"a": 10.728, "b": 6.132, "c": 12.922}, "sites": [["Ca", "4c", 0, 0.059, 0.25], ["Ca", "8d", 0.0389, 0.2355, 0.5212], ["Ca", "8d", 0.2047, 0.3888, 0.1212], ["Ca", "8d", 0.2269, 0.3555, 0.8745], ["Si", "4c", 0, 0.5684, 0.25], ["N", "8d", 0.0455, 0.4009, 0.3548], ["N", "8d", 0.1262, 0.2624, 0.7095], ["N", "8d", 0.1667, 0.0924, 0.997]], "relaxed_in": "r²SCAN", "starting_structure": "a calculated one from the Materials Project"}, "ground_state": {"method": "r²SCAN", "program": "dft", "energy_above_hull_meV_per_atom": 0, "magnetic_order": "none"}, "notes_on_the_results": {"notes": ["Without the coupling, neither edge is a threefold level that lies clear of the other bands, so no split-off energy is given."]}, "run_times": {"this_property": ["r²SCAN+SOC single point with band energies (56 atoms, 12 k-points, with a search for the band edges over many further k-points): 57 s on 16 vCPUs (AMD EPYC)."]}}